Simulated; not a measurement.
{"formula": "Rb4CePu3S8", "space_group": "R-3m", "property": "electric field gradients and quadrupole couplings", "method": {"name": "r²SCAN+rVV10", "program": "dft", "known_error": "In our tests on 74 crystals, none a known magnet or with a U, 83 quadrupole couplings lay typically 10% from the measured ones, but small ones can be far off, and in four salts with nearly degenerate d orbitals Fe's Mössbauer splittings were mostly 1.6 to 3 times too large."}, "notes": ["The gradients are for atoms at rest. Vzz is the tensor's principal value of largest size. A coupling is the size of eQVzz/h, for the isotope's tabulated quadrupole moment Q (Stone, IAEA, INDC(NDS)-0833, 2021). A site's number counts its element's sites in the structure's order.", "Spin–orbit coupling is left out, which can move the gradients at and beside Ce and Pu. In our tests it moved some heavy elements' by next to nothing, and Bi's in Bi₂Se₃ by over half.", "The gradients are those of the magnetic state, whose order, uneven filling of the orbitals or slight distortion can give a site a gradient or an asymmetry that the structure's symmetry forbids. Where it makes a site's atoms differ, the largest is given. An NQR line leaves out the hyperfine field of that order, which would split it.", "The remaining notes are on the crystal's structure and ground state.", "r²SCAN leaves the 4f electron of trivalent Ce at the Fermi level, which can make an insulator a metal. A partly filled 4f shell has several states in r²SCAN, and a calculation can end in one that is up to 0.1 eV per atom above the lowest.", "A partly filled 5f shell has several states in r²SCAN, and a calculation can end in one that is up to 0.1 eV per atom above the lowest, with another gap and another ranking of the magnetic orders.", "r²SCAN puts the filled 5f levels of plutonium too high and the empty ones too low, so the real gap may be much wider than r²SCAN's.", "r²SCAN+rVV10 can choose the wrong magnetic order, or give one to a crystal that really has none."], "caution": "The crystal's structure or ground state is in some doubt; see the notes after the results.", "values": {"sites": {"Rb1": {"Vzz_1e21_V_per_m2": -5.81, "asymmetry": 0.0, "Vzz_axis": "along c", "isotope": "87Rb", "quadrupole_coupling_size_MHz": 18.7, "highest_NQR_line_MHz": 9.37}, "Rb2": {"Vzz_1e21_V_per_m2": -5.57, "asymmetry": 0.05, "Vzz_axis": "along c", "isotope": "87Rb", "quadrupole_coupling_size_MHz": 18.0, "highest_NQR_line_MHz": 9.0}, "Ce": {"Vzz_1e21_V_per_m2": null}, "Pu": {"Vzz_1e21_V_per_m2": null}, "S1": {"Vzz_1e21_V_per_m2": -0.081, "asymmetry": 0.0, "isotope": "33S", "quadrupole_coupling_size_MHz": 0.136, "highest_NQR_line_MHz": 0.068}, "S2": {"Vzz_1e21_V_per_m2": -0.83, "asymmetry": 0.5, "isotope": "33S", "quadrupole_coupling_size_MHz": 1.39, "highest_NQR_line_MHz": 0.724}}}, "structure": {"cell": {"a": 8.364, "c": 22.714}, "sites": [["Rb", "3a", 0, 0, 0], ["Rb", "9e", 0.5, 0, 0], ["Ce", "3b", 0, 0, 0.5], ["Pu", "9d", 0.5, 0, 0.5], ["S", "6c", 0, 0, 0.2311], ["S", "18h", 0.1652, 0.8348, 0.1011]], "relaxed_in": "r²SCAN+rVV10", "starting_structure": "a calculated one from the Alexandria database"}, "ground_state": {"method": "r²SCAN+rVV10", "program": "dft", "energy_above_hull_meV_per_atom": 0, "magnetic_order": "ferromagnetic", "kind_of_order_is_decided_in_this_method": false}, "notes_on_the_results": {"notes": ["In 10²¹ V/m², Vzz comes out as +6.0 (asymmetry 0.00) at Ce and +15.2 (asymmetry 0.21) at Pu. That isn't given as a value, since the f shell may be partly filled, and this calculation can't be relied on for which of its orbitals are filled.", "The remaining notes are on the crystal's structure and ground state.", "The ground state's moments on plutonium are the spins alone, without the orbital moments that spin–orbit coupling brings. The real moments on plutonium, and their order, may be quite different, or they may vanish.", "The magnetic order is undecided, since the lowest states are too close to rank with confidence.", "The magnetic order is in doubt, since the runs that ranked the orders may have filled the orbitals differently.", "An earlier run with moments ended about 19 meV per atom below the ground state that is given, in a state of the electrons that the final runs didn't find again. So the crystal's energy is probably too high by about that, and the differences between its magnetic orders are in doubt."]}, "run_times": {"this_property": ["r²SCAN+rVV10 single point with electric field gradients (16 atoms, 108 k-points, spin-polarised): 65 s on 16 vCPUs (AMD EPYC)."]}}